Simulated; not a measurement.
{"formula": "La2Ir5Ga2", "space_group": "R-3m", "property": "relaxed structure and formation energy", "method": {"name": "r²SCAN", "program": "dft", "known_error": "On alloys and other crystals with few anions or none in our tests, it missed measured formation enthalpies by 0.05 eV per atom and volumes by 1.5% on average. Its competing phases and elements may have used any of our builds. Put on one zero, their energies agreed within 0.13 meV per atom in nine of ten, but about one magnetic run in fifty ended in another state."}, "notes": ["A learned potential took the relaxation's first steps, and DFT finished it. No distortion of lower symmetry was looked for, except any that an order of spins or orbitals brings, so the crystal may be unstable against one.", "The values with spin–orbit coupling rest on a further run, with no atom moved. All the others leave it out.", "The hull is built from a list of measured and predicted phases of these elements, in the same method. Most of those were relaxed by a learned potential and then loosely by DFT, which in a few left the potential's cell as it was.", "In our tests the cohesive energies of 22 transition metals missed by 0.4 eV per atom on average, and a compound carries its elements' errors in proportion.", "The states at the Fermi level are averaged over about 0.1 eV.", "A label such as La1 counts that element's sites, in the structure's order.", "The formation energy is relative to double hcp La, fcc Ir and α-Ga.", "Our list of phases has no other structure of this formula, so none was compared."], "structure": {"cell": {"a": 5.577, "c": 36.324}, "sites": [["La", "6c", 0, 0, 0.3527], ["La", "6c", 0, 0, 0.4504], ["Ir", "3a", 0, 0, 0], ["Ir", "9d", 0.5, 0, 0.5], ["Ir", "18h", 0.165, 0.835, 0.7248], ["Ga", "6c", 0, 0, 0.112], ["Ga", "6c", 0, 0, 0.2202]], "relaxed_in": "r²SCAN", "before_relaxation": {"source": "a guess, made by putting other elements into another crystal's structure, and relaxing or resizing it with learned potentials", "space_group": "R-3m", "cell": {"a": 5.562, "c": 36.567}, "sites": [["La", "6c", 0, 0, 0.3528], ["La", "6c", 0, 0, 0.4494], ["Ir", "3a", 0, 0, 0], ["Ir", "9d", 0.5, 0, 0.5], ["Ir", "18h", 0.1653, 0.8347, 0.725], ["Ga", "6c", 0, 0, 0.1122], ["Ga", "6c", 0, 0, 0.2203]]}}, "values": {"formation_energy_eV_per_atom": -0.763, "energy_above_hull_meV_per_atom": 0, "cohesive_energy_eV_per_atom": 6.23, "band_gap_eV": 0.0, "states_at_fermi_level_per_eV_per_atom": 0.59, "unenhanced_sommerfeld_coefficient_mJ_per_K2_per_mol_of_atoms": 1.39, "density_g_per_cm3": 14.04, "volume_Å3_per_atom": 18.12, "magnetic_order": "none", "formation_energy_with_spin_orbit_eV_per_atom": -0.756, "band_gap_with_spin_orbit_eV": 0.0, "states_at_fermi_level_with_spin_orbit_per_eV_per_atom": 0.55, "dimensions_of_bonding": 3, "is_polar": false, "nearest_neighbours_Å": {"Ir–Ga": 2.52, "Ir–Ir": 2.66, "La–Ir": 3.12, "La–Ga": 3.22}, "neighbours": {"La1": "12 Ir (6 at 3.12, 3 at 3.24 and 3 at 3.30 Å) and 4 La (3 at 3.51 and 1 at 3.55 Å)", "La2": "6 Ga (3 at 3.22 and 3 at 3.23 Å), 12 Ir (6 at 3.32 and 6 at 3.52 Å) and 2 La at 3.55 and 3.60 Å", "Ir1": "6 Ir at 2.66 Å and 6 La at 3.30 Å [icosahedron]", "Ir2": "4 Ga (2 at 2.52 and 2 at 2.56 Å), 4 Ir at 2.79 Å and 4 La at 3.32 Å [icosahedron]", "Ir3": "2 Ga at 2.54 and 2.56 Å, 5 Ir (1 at 2.66, 2 at 2.76 and 2 at 2.82 Å) and 5 La (2 at 3.12, 1 at 3.24 and 2 at 3.52 Å)", "Ga1 and Ga2": "6 Ir at 2.52 to 2.56 Å, 3 Ga at 3.22 Å and 3 La at 3.22 to 3.23 Å"}, "lowest_mixture_of_other_formulas": [{"formula": "La3Ir7Ga2", "space_group": "R-3m", "share_of_atoms": 0.667, "formation_energy_eV_per_atom": -0.769, "structure_is_from": "Alexandria"}, {"formula": "LaIr3Ga2", "space_group": "P6/mmm", "share_of_atoms": 0.333, "formation_energy_eV_per_atom": -0.749, "structure_is_by_analogy": true}], "energy_above_that_mixture_meV_per_atom": -1}, "notes_on_the_results": {"notes": ["The relaxed crystal is itself among the listed phases, one built by analogy with a form of Ce₂Ir₅B₂.", "No lower state came from starting with parallel spins."]}, "run_times": {"relaxation_and_ground_state": ["The learned potential PET-MAD, first guess at the structure, which DFT may not use (18 atoms): 12 s on 4 vCPUs (AMD EPYC).", "r²SCAN single point, 4 runs (18 atoms): from 15 s (100 k-points, light settings) to 30 s (100 k-points, spin-polarised, light settings) on 4 vCPUs, summing to 91 s.", "r²SCAN single point (18 atoms, 338 k-points): 13 s on 16 vCPUs (AMD EPYC).", "r²SCAN relaxation (18 atoms, 121 k-points, 4 steps): 10 s on 16 vCPUs (AMD EPYC).", "r²SCAN single point with band energies (18 atoms, 196 k-points, bands at 94 k-points): 22 s on 16 vCPUs (AMD EPYC).", "r²SCAN single point with density of states (18 atoms, 64 k-points, 512-point k-mesh for the density of states): 12 s on 16 vCPUs (AMD EPYC).", "r²SCAN+SOC single point with density of states (18 atoms, 64 k-points, 512-point k-mesh for the density of states): 36 s on 16 vCPUs (AMD EPYC).", "Together these used 32 vCPU-minutes."]}}